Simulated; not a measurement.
{"formula": "Li2Ni3RhO8", "space_group": "C2/m", "property": "magnetic ground state among collinear orders", "method": {"name": "r²SCAN+U (U = 2.4 eV on Ni)", "program": "dft", "known_error": "On oxides and halides with a U in our tests, it told rightly whether a magnet has a net moment or is an antiferromagnet in 158 of 184, missed measured ordered moments by 0.3 μB on average, and gave an order to 10 of 11 that really have none. Its competing phases and elements may have used any of our builds. Put on one zero, their energies agreed within 0.13 meV per atom in nine of ten, but about one magnetic run in fifty ended in another state."}, "notes": ["The moments are spins alone, and a site's is that within a sphere whose radius is about 0.4 of its atom's shortest bond. That holds only a third to three quarters of a 4d or 5d ion's spin.", "A label such as Ni1 counts that element's sites, in the structure's order.", "With a U, an order of the d orbitals can distort a crystal far more than it really does."], "caution": "Some of these results are doubtful; see the notes after them.", "structure": {"cell": {"a": 10.064, "b": 5.642, "c": 5.915, "beta": 125.48}, "sites": [["Li", "4i", 0.3798, 0, 0.6195], ["Ni", "2a", 0, 0, 0], ["Ni", "4e", 0.25, 0.25, 0], ["Rh", "2c", 0, 0, 0.5], ["O", "4i", 0.2391, 0, 0.2021], ["O", "4i", 0.246, 0, 0.785], ["O", "8j", 0.0225, 0.2353, 0.7637]], "relaxed_in": "r²SCAN+U (U = 2.4 eV on Ni)", "starting_structure": "a calculated one, made by putting other elements into a structure from the Materials Project or the Crystallography Open Database and relaxing it with the learned potential PET-OMat"}, "values": {"magnetic_order": "antiferromagnetic", "kind_of_order_is_decided_in_this_method": true, "net_moment_μB_per_formula_unit": 0.0, "site_moments_μB": {"Ni1": [1.54, -1.54], "Rh": [0.42, -0.42]}, "list_of_orders": [{"order": "Ni opposed to Rh (spins opposed in none of the Ni–Ni pairs at 2.86 Å, all of the Ni–Rh pairs at 2.92 Å, all at 4.98 Å and none of the Ni–Ni pairs at 5.10 Å) (0.9 μB on Ni)", "energy_meV_per_magnetic_atom": 0}, {"order": "spins opposed in 2/3 of the Ni–Ni pairs at 2.86 Å, 2/3 of the Ni–Rh pairs at 2.92 Å, 2/3 at 4.98 Å and 2/3 of the Ni–Ni pairs at 5.10 Å (0.8 μB on Ni and 0.3 μB on Rh)", "energy_meV_per_magnetic_atom": 81}, {"order": "spins opposed in 1/3 of the Ni–Ni pairs at 2.86 Å, 2/3 of the Ni–Rh pairs at 2.92 Å, 1/3 at 4.98 Å and 2/3 of the Ni–Ni pairs at 5.10 Å (0.8 μB on Ni and 0.3 μB on Rh)", "energy_meV_per_magnetic_atom": 168}]}, "ground_state": {"method": "r²SCAN+U", "program": "dft", "energy_above_hull_meV_per_atom": 16}, "notes_on_the_results": {"notes": ["By their coarse meshes of k-points, the list's energies can be several meV off.", "The crystal's relaxation began in space group R-3m with 14 atoms in the primitive cell, and didn't keep that symmetry.", "Spins are parallel out to 5.64 Å, and opposed in all of the Ni1–Ni1 pairs at 5.77 Å and in all at 5.81 Å. The spins form alternating (100) layers, 4.1 Å apart.", "This is the lowest state found from ten collinear starts. The list's distances and energies, per magnetic atom, are from rougher runs with fewer k-points, on the structure relaxed from parallel spins. The order that ends lowest has all of Ni–Rh at 2.92 Å and none at 4.98 Å opposed. With the two compared states relaxed and with the full k-points, this state lies 176 meV per magnetic atom below the state that parallel spins led to. The order that is lowest in the list ends 176 meV per magnetic atom above this one. Some spins of a parallel start turned over by themselves, so there is no relaxed parallel state to compare with. The list leaves out further states, from +172 up. The atoms that count as magnetic here are 1/3 of the Ni.", "This order ends lower than any in the list, after a relaxation that strains the crystal by up to 2.0% and shifts atoms by up to 0.11 Å.", "The electrons with a U may settle in several states, and this is the lowest that a search found in this cell. The orbitals with a U have less symmetry than the starting structure, and the atoms were free to follow.", "The crystal has moments on Rh, which has no U, and in our tests on such compounds so narrow a gap in r²SCAN+U was typically a seventh of HSE06's.", "The ground state leaves out spin–orbit coupling, which is strong on Rh, and can change or remove the moments, and with them the order and any gap."]}}